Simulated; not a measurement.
{"fragment": "AlBr2I", "formula": "AlBr2I", "face": "Al₃Ti(110)", "about": "Part of a network of reactions for the thermal atomic layer deposition of Al3Ti on itself. The slab was cut from the crystal at rev-vdW-DF2's lattice (a = 3.833, c = 8.610 Å), and is 8.1 Å thick, with its lowest 57% of atoms held and Al outermost. In rev-vdW-DF2 it had the lowest surface energy of 23 endings of 9 low-index faces that aren't polar, each in its smallest cell, at chemical potentials midway between those of the film's equilibria with its two neighbouring solids. In rev-vdW-DF2's tests of this slab with Cl, CO and an adatom, a finer k-mesh than the energies' moved an energy of adsorption by up to 0.03 eV (1.9%), a wider cell (where the site was the same) by 0.007 eV (0.5%), and more held layers by 0.07 eV (4.5%), where the percentages are of those energies' mean size.", "method": "Plane-wave PAW DFT. rev-vdW-DF2 made the structures and vibrations, from starts that learned potentials proposed, and r²SCAN+rVV10, optB88-vdW and RPBE are single points on those structures. optB88-vdW is close kin to rev-vdW-DF2, so their agreement shows little, and RPBE has no dispersion, so it binds large fragments too weakly. A star marks what is adsorbed. Each fragment is alone in its cell on a clean face, where a film that grows is crowded and rough. Energies are electronic, with no zero-point energy unless they say so. The slab is Al66Ti18, with its lowest 48 atoms held, in a cell of 1.40 nm² by 25 Å, with a dipole correction. Its k-mesh is 2×2 shifted for structures and 3×3 shifted for energies, which are extrapolated from a Gaussian smearing of 0.2 eV. Each energy had a search for lower electronic states. rev-vdW-DF2's also tested for a magnet, and the other methods have spin only where it found one. Free molecules and solids were relaxed in rev-vdW-DF2 too, in cells and meshes of their own, and each method has one cutoff for them and the slab. Atoms count as bonded within 1.22 times the sum of their covalent radii plus 0.1 Å, and hollows of different stacking aren't told apart. Wavenumbers are with the slab held still, so by the reduced mass the stretch of a bond to one of its atoms is too low, by up to about half where that atom is much the lighter.", "search": "The learned potential PET-MAD relaxed 112 starts, which were made by docking it at random sites. It then tried 64 changes to the lowest. Another learned potential relaxed 144 more starts. DFT relaxed 5 of the proposed structures.", "known_errors": ["Against 9 binding energies of H, O and small molecules on Ru, Rh and Ir, derived from measurements, the mean absolute error was 0.33 eV (29% of the mean size) in rev-vdW-DF2, 0.49 (43%) in r²SCAN+rVV10, 0.33 (29%) in optB88-vdW and 0.29 (25%) in RPBE. In rev-vdW-DF2, all of them were too strong. RPBE's error is mostly that of NH₃ and two alkanes, which it binds too weakly or not at all. In rev-vdW-DF2, 7 differences between them of over 0.2 eV (0.61 on average) were 25% off, and 100% had the right sign. So rev-vdW-DF2 missed our pass mark (0.2 eV and 25%, with differences under 50% off and 85% right in sign). Trends between faces are barely tested. No measured case had a halogen, a precursor or a large ligand, or was on Mo or a compound.", "In all 26 whole reactions that were checked against tabulated enthalpies (of metal halides, carbonyls and RuO₄), all four methods put the way from the gaseous precursor to the film too far uphill, by a mean 1.6 to 1.9 eV a molecule (47% to 57% of the mean size). Their spread doesn't show this error, and how it's shared among the steps is unknown.", "A random 75 early fragments were searched again, about three times as hard and from another seed. In rev-vdW-DF2 that found a state over 0.1 eV lower (3% of a mean formation energy) in 6 of them, by at most 0.8 eV. The larger ones among them had had about 50 to 65 starts on PET-MAD, where later ones have 112."], "first_starts_that_became_something_else_on_PET-MAD": {"AlBr2* + I*": 12, "AlBrI* + Br*": 4}, "adsorption_energy_eV": {"reaction": "AlBr2I(g) → AlBr2I*", "rev-vdW-DF2": -2.28, "r²SCAN+rVV10": -2.34, "optB88-vdW": -2.26, "RPBE": -1.31, "range": "1.03 eV, 50% of their mean size (0.08 eV without RPBE)", "signs": "agree"}, "formation_energy_eV": {"reaction": "Al(solid) + 2 HBr(g) + HI(g) → AlBr2I* + 1.5 H2(g)", "rev-vdW-DF2": -5.18, "r²SCAN+rVV10": -5.37, "optB88-vdW": -5.41, "RPBE": -4.14, "range": "1.27 eV, 25% of their mean size (0.23 eV without RPBE)", "signs": "agree"}, "desorption": {"about": "Whole, by detailed balance with an ideal gas, assuming that every collision sticks with no barrier, on 15 sites a nm². It may react sooner. The adsorbate's atoms vibrate harmonically on a rigid slab, with imaginary modes and those under 50 cm⁻¹ raised to that, which understates the entropy of what is loosely bound.", "°C": [200, 300, 400], "rev-vdW-DF2_zero_point_change_on_adsorbing_eV": 0.0, "free_energy_of_adsorption_at_10_Pa_eV": {"rev-vdW-DF2": [-0.92, -0.65, -0.38], "r²SCAN+rVV10": [-0.98, -0.71, -0.44], "optB88-vdW": [-0.9, -0.63, -0.36], "RPBE": [0.06, 0.33, 0.59]}, "log10_rate_constant_per_s": {"rev-vdW-DF2": [-6.1, -2.1, 0.7], "r²SCAN+rVV10": [-6.8, -2.6, 0.3], "optB88-vdW": [-5.9, -1.9, 0.9], "RPBE": [4.3, 6.5, 8.0], "range": [11.1, 9.1, 7.7], "range_without_RPBE": [0.9, 0.7, 0.6]}}, "in_rev-vdW-DF2": {"bonded": "Al to 4 Al and 1 Ti; Br to 1 Al (×2)", "bonds_to_the_slab_Å": {"Al1–Ti(s)": [2.71], "Al1–Al(s)": [2.95, 2.95, 2.96, 2.96], "Br2–Al(s)": [2.53], "Br3–Al(s)": [2.53]}, "own_bonds_Å": {"Al1–Br2": 2.56, "Al1–Br3": 2.56, "Al1–I4": 2.61}, "bader_charge_e": -1.2, "bader_charges_e": {"Al1": 1.09, "Br2": -0.8, "Br3": -0.8, "I4": -0.69}, "work_function_eV": {"clean": 4.3, "with_it": 4.82}, "d_band_centre_of_the_bonded_atoms_when_clean_eV": 1.23, "largest_move_of_a_slab_atom_Å": 0.12, "wavenumbers_cm-1": "7 31 33 53 74 81 108 119 124 241 246 296", "poses_and_their_eV_above_it_on_the_structures_mesh": [["Al to 4 Al and 1 Ti; Br to 1 Al (×2); I to 1 Al", 0.0], ["Al to 4 Al and 1 Ti; Br to 1 Al (×2)", 0.0]], "structure_Å": "Al1 0.00 0.00 1.47; Br2 1.33 1.87 2.61; Br3 1.33 -1.87 2.61; I4 -2.11 0.00 3.00; Ti(s) 0.05 -0.01 -1.25; Al(s) -1.33 -2.15 -0.06; Al(s) 1.47 2.17 0.11; Al(s) 1.46 -2.18 0.10; Al(s) -1.33 2.14 -0.06"}, "run_times": ["a search for a fragment's poses with the learned potential PET-MAD (88 atoms): 342 s on 16 vCPUs (AMD EPYC).", "relaxations with a learned potential, and not DFT (88 atoms): 14 s on one shared H100.", "rev-vdW-DF2 relaxation of a slab, 6 runs (84 to 88 atoms): 22 to 372 s each on 16 vCPUs (AMD EPYC, Intel Xeon).", "rev-vdW-DF2 single point on a slab, with a search for lower electronic states, 4 runs (84 to 88 atoms): 16 to 342 s each on 16 vCPUs (AMD EPYC, Intel Xeon).", "r²SCAN+rVV10 single point on a slab, with a search for lower electronic states, 2 runs (84 to 88 atoms): 87 to 92 s each on 16 vCPUs (AMD EPYC).", "optB88-vdW single point on a slab, with a search for lower electronic states, 2 runs (84 to 88 atoms): 23 to 28 s each on 16 vCPUs (AMD EPYC).", "RPBE single point on a slab, with a search for lower electronic states, 2 runs (84 to 88 atoms): 21 to 27 s each on 16 vCPUs (AMD EPYC).", "rev-vdW-DF2 force constants of an adsorbate by finite differences in the DFT code (88 atoms): 322 s on 16 vCPUs (Intel Xeon)."]}